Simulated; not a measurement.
{"formula": "ScTiSn", "space_group": "P4/nmm", "property": "magnetic ground state among collinear orders", "method": {"name": "r²SCAN", "program": "dft", "known_error": "On metals with no moment on V to Ni or in an f shell in our tests, it told rightly whether a magnet has a net moment or is an antiferromagnet in 4 of 7, gave moments to 7 of 18 that have no magnetic order, and made weak magnets' moments several times too large. Its competing phases and elements may have used any of our builds. Put on one zero, their energies agreed within 0.13 meV per atom in nine of ten, but about one magnetic run in fifty ended in another state."}, "notes": ["The moments are spins alone, and a site's is that within a sphere whose radius is about 0.4 of its atom's shortest bond.", "The values with spin–orbit coupling rest on a further run, with no atom moved and the spins started along c. All the others leave it out.", "r²SCAN can give a metal moments that are too large, or that the real one lacks, and can choose the wrong order."], "caution": "Some of these results are doubtful; see the notes after them.", "structure": {"origin_choice": 2, "cell": {"a": 4.12, "c": 7.644}, "sites": [["Sc", "2c", 0.25, 0.25, 0.3366], ["Ti", "2a", 0.75, 0.25, 0], ["Sn", "2c", 0.25, 0.25, 0.7319]], "relaxed_in": "r²SCAN", "starting_structure": "a calculated one from the Alexandria database"}, "values": {"magnetic_order": "antiferromagnetic", "kind_of_order_is_decided_in_this_method": true, "net_moment_μB_per_formula_unit": 0.0, "site_moments_μB": {"Sc": [0.07, -0.07], "Ti": [0.81, -0.81]}, "with_spin_orbit": {"sizes_of_spin_moments_μB": {"Ti": 0.8}}, "without_it_on_the_same_k_points": {"sizes_of_spin_moments_μB": {"Ti": 0.8}}, "list_of_orders": [{"order": "the ground state's order (spins opposed in none of the Ti–Ti pairs at 2.91 Å and all at 7.64 Å)", "energy_meV_per_magnetic_atom": -3.8}, {"order": "spins opposed in none of the Ti–Ti pairs at 2.91 Å and half at 7.64 Å", "energy_meV_per_magnetic_atom": -1.5}, {"order": "parallel spins", "energy_meV_per_magnetic_atom": 0}, {"order": "spins opposed in 1/4 of the Ti–Ti pairs at 2.91 Å and none at 7.64 Å", "energy_meV_per_magnetic_atom": 1.9}]}, "ground_state": {"method": "r²SCAN", "program": "dft", "energy_above_hull_meV_per_atom": 0}, "notes_on_the_results": {"notes": ["By their coarse meshes of k-points, the list's energies can be several meV off.", "Spins are parallel out to 6.51 Å, and opposed in all of the Ti–Ti pairs at 7.64 Å and in all at 8.18 Å. The spins form alternating (001) layers, 7.6 Å apart.", "This is the lowest state found from 12 collinear starts. The list's distances and energies, per Ti, are from rougher runs with fewer k-points, on the structure relaxed from parallel spins. With the full k-points, and relaxed only where that promised a gain, this state lies 4.4 meV per Ti below parallel spins. Relaxing this order promised next to no gain, so its structure is the one to which the parallel start relaxed. The list leaves out further states, from +20 up."]}}